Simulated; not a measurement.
{"formula": "NiPt2Zn4", "space_group": "R-3m", "property": "relaxed structure and formation energy", "method": {"name": "r²SCAN", "program": "our DFT code", "known_error": "On alloys and other crystals with few anions or none in our tests, it missed measured formation enthalpies by 0.05 eV per atom and volumes by 1.5% on average. Its competing phases and elements may have used any of our builds. Put on one zero, their energies agreed within 0.13 meV per atom in nine of ten, but about one magnetic run in fifty ended in another state."}, "notes": ["A learned potential took the relaxation's first steps, and DFT finished it. No distortion of lower symmetry was looked for, except any that an order of spins or orbitals brings, so the crystal may be unstable against one.", "The values with spin–orbit coupling rest on a further run, with no atom moved. All the others leave it out. In our tests on six compounds, our DFT code and VASP differed by 0.01 eV per atom on average in the coupling's effect on the formation energy.", "The hull is built from a list of measured and predicted phases of these elements, in the same method. Most of those were relaxed by a learned potential and then loosely by DFT, which in a few left the potential's cell as it was.", "In our tests the cohesive energies of 22 transition metals missed by 0.4 eV per atom on average, and a compound carries its elements' errors in proportion.", "The states at the Fermi level are averaged over about 0.1 eV.", "A label such as Zn1 counts that element's sites, in the structure's order.", "The formation energy is relative to ferromagnetic fcc Ni, fcc Pt and hcp Zn.", "Our list of phases has no other structure of this formula, so none was compared."], "structure": {"cell": {"a": 4.224, "c": 19.918}, "sites": [["Ni", "3a", 0, 0, 0], ["Pt", "6c", 0, 0, 0.2555], ["Zn", "6c", 0, 0, 0.128], ["Zn", "6c", 0, 0, 0.3843]], "relaxed_in": "r²SCAN", "before_relaxation": {"source": "a calculated one from the Alexandria database", "space_group": "R-3m", "cell": {"a": 4.273, "c": 20.276}, "sites": [["Ni", "3a", 0, 0, 0], ["Pt", "6c", 0, 0, 0.2552], ["Zn", "6c", 0, 0, 0.1284], ["Zn", "6c", 0, 0, 0.3834]]}}, "values": {"formation_energy_eV_per_atom": -0.424, "energy_above_hull_meV_per_atom": 55, "cohesive_energy_eV_per_atom": 3.55, "band_gap_eV": 0.0, "states_at_fermi_level_per_eV_per_atom": 0.36, "unenhanced_sommerfeld_coefficient_mJ_per_K2_per_mol_of_atoms": 0.86, "density_g_per_cm3": 11.5, "volume_Å3_per_atom": 14.66, "magnetic_order": "none", "formation_energy_with_spin_orbit_eV_per_atom": -0.406, "band_gap_with_spin_orbit_eV": 0.0, "states_at_fermi_level_with_spin_orbit_per_eV_per_atom": 0.37, "dimensions_of_bonding": 3, "is_polar": false, "nearest_neighbours_Å": {"Pt–Zn": 2.5, "Ni–Zn": 2.55}, "neighbours": {"Ni": "8 Zn (2 at 2.55 and 6 at 2.64 Å) and 6 Pt at 2.89 Å", "Pt": "8 Zn at 2.50 to 2.64 Å and 3 Ni at 2.89 Å", "Zn1": "4 Pt (1 at 2.54 and 3 at 2.64 Å), 1 Ni at 2.55 Å and 6 Zn at 2.88 Å", "Zn2": "4 Pt (3 at 2.50 and 1 at 2.57 Å), 3 Ni at 2.64 Å and 3 Zn at 2.88 Å"}, "shortest_distances_of_other_pairs_Å": {"Pt–Pt": 3.95}, "lowest_mixture_of_other_formulas": [{"formula": "NiPtZn2", "space_group": "I4/mmm", "share_of_atoms": 0.571, "formation_energy_eV_per_atom": -0.454, "structure_is_from": "OQMD"}, {"formula": "PtZn2", "space_group": "Cmcm", "share_of_atoms": 0.429, "formation_energy_eV_per_atom": -0.512, "structure_is_from": "Alexandria"}], "energy_above_that_mixture_meV_per_atom": 55}, "notes_on_the_results": {"notes": ["No lower state came from starting with parallel or opposed spins."]}, "run_times": {"relaxation_and_ground_state": ["The learned potential PET-OMat, first guess at the structure, which DFT may not use (7 atoms): 10 s on 4 vCPUs (Intel Xeon).", "Our DFT code, r²SCAN single point, 8 runs: from 7 s (7 atoms, 338 k-points, light settings) to 18 s (14 atoms, 169 k-points, spin-polarised, light settings) on 4 vCPUs (AMD EPYC), summing to 90 s.", "Our DFT code, r²SCAN single point, 2 runs (14 atoms, 196 k-points, spin-polarised, light settings): 14 to 16 s each on 16 vCPUs (AMD EPYC).", "Our DFT code, r²SCAN relaxation (7 atoms, 392 k-points, 5 steps): 15 s on 4 vCPUs (AMD EPYC).", "Our DFT code, r²SCAN relaxation (7 atoms, 864 k-points, 4 steps): 10 s on 16 vCPUs (AMD EPYC).", "Our DFT code, r²SCAN single point with band energies (7 atoms, 500 k-points, bands at 213 k-points): 15 s on 4 vCPUs (AMD EPYC).", "Our DFT code, r²SCAN single point with density of states (7 atoms, 196 k-points, 1,568-point k-mesh for the density of states): 15 s on 4 vCPUs (AMD EPYC).", "Our DFT code, r²SCAN+SOC single point with density of states (7 atoms, 196 k-points, 1,568-point k-mesh for the density of states): 15 s on 16 vCPUs (AMD EPYC).", "Together these used 24 vCPU-minutes."]}}